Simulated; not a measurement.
{"formula": "VFeNiRu", "space_group": "Pmmm", "property": "electric field gradients and quadrupole couplings", "method": {"name": "r²SCAN", "program": "our DFT code", "known_error": "In our tests on 74 crystals, none a known magnet or with a U, 83 quadrupole couplings lay typically 10% from the measured ones, but small ones can be far off, and in four salts with nearly degenerate d orbitals Fe's Mössbauer splittings were mostly 1.6 to 3 times too large."}, "notes": ["The gradients are for atoms at rest. Vzz is the tensor's principal value of largest size. A coupling is the size of eQVzz/h, for the isotope's tabulated quadrupole moment Q (Stone, IAEA, INDC(NDS)-0833, 2021).", "The gradient at Ni is less sure than the known error says. In our repeats of gradients over 0.3 × 10²¹ V/m² that passed our other checks, our DFT code's and VASP's sizes differed by over a quarter at 17 of 48 sites of Ni and 12 of 44 of Ir, against 4% of all others.", "The gradients are those of the magnetic state, whose order, uneven filling of the orbitals or slight distortion can give a site a gradient or an asymmetry that the structure's symmetry forbids. Where it makes a site's atoms differ, the largest is given. An NQR line leaves out the hyperfine field of that order, which would split it.", "The remaining notes are on the crystal's structure and ground state.", "r²SCAN puts the magnetic metals Cr, Fe and Co too low in energy beside many of their compounds, so one that has been made can seem unstable, most of all where that element is among its competing phases.", "r²SCAN can give a metal moments that are too large, or that the real one lacks, and can choose the wrong order."], "caution": "Some of these results are doubtful; see the notes after them.", "values": {"sites": {"V": {"Vzz_1e21_V_per_m2": -0.76, "asymmetry": 0.11, "Vzz_axis": "along b", "isotope": "51V", "quadrupole_coupling_size_MHz": 0.951, "highest_NQR_line_MHz": 0.204}, "Fe": {"Vzz_1e21_V_per_m2": -3.14, "asymmetry": 0.43}, "Ni": {"Vzz_1e21_V_per_m2": 2.38, "asymmetry": 0.05, "isotope": "61Ni", "quadrupole_coupling_size_MHz": 9.34, "highest_NQR_line_MHz": 4.67}, "Ru": {"Vzz_1e21_V_per_m2": -6.47, "asymmetry": 0.04, "isotope": "101Ru", "quadrupole_coupling_size_MHz": 72.0, "highest_NQR_line_MHz": 21.6}}}, "structure": {"cell": {"a": 3.534, "b": 3.629, "c": 3.83}, "sites": [["V", "1a", 0, 0, 0], ["Fe", "1g", 0, 0.5, 0.5], ["Ni", "1d", 0.5, 0, 0.5], ["Ru", "1f", 0.5, 0.5, 0]], "relaxed_in": "r²SCAN", "starting_structure": "a calculated one from the Alexandria database"}, "ground_state": {"method": "r²SCAN", "program": "our DFT code", "energy_above_hull_meV_per_atom": 54, "magnetic_order": "ferrimagnetic"}, "notes_on_the_results": {"notes": ["By Löwdin's projections, V's d orbitals hold 3.91 electrons, and dxy + dx²−y² − (dxz + dyz)/2 − dz² is −0.03, with z along the axis of Vzz. These counts move charge from anions to cations, so they compare only between sites with like neighbours, and to about 0.03 electron. A positive imbalance makes Vzz more positive, but uneven p orbitals, which aren't counted, often outweigh it.", "At Fe, Ni and Ru, a coarser mesh of k-points may change the gradient by up to a quarter, or by 0.04 × 10²¹ V/m² where it is small."]}, "run_times": {"this_property": ["Our DFT code, r²SCAN single point with electric field gradients, 2 runs (4 atoms, spin-polarised): 78 s (7,680 k-points) and 3.0 min (20,240 k-points) on 16 vCPUs (AMD EPYC).", "Our DFT code, r²SCAN single point (4 atoms, 4,056 k-points, spin-polarised): 51 s on 16 vCPUs (AMD EPYC).", "Together these used 83 vCPU-minutes."]}}